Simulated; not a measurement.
{"formula": "Ta2MoSi2", "space_group": "P4/mbm", "property": "optical response and colour of a metal", "method": {"name": "r²SCAN", "program": "dft", "known_error": "In our tests on 21 metals, its reflectance near 633 nm missed the measured one by 4 percentage points in the median, but by 19 to 28 in copper, TiN and AuAl₂, and in an earlier test by 38 in VN."}, "notes": ["The spectrum is that of independent particles, without local fields or spin–orbit coupling. The free electrons' damping isn't calculated, but taken as 0.1 eV. The transitions between bands are smeared by 0.1 eV, and their lifetimes, which would smooth peaks and dips, are left out.", "A reflectance is a flat surface's at normal incidence, and the colour is that of its mirror reflection in daylight. They and ε are means over polarisations. The film is free-standing and has that mean ε, and the sunlight is AM1.5G. The sphere is far smaller than the wavelength, and a value for a range is a mean over photon energy.", "The lowest plasmon is taken as the first energy at which ε₁ rises through zero with an ε₂ under 2, or under 5 if that zero is sharp. The strongest peak of energy loss can lie far higher. Over 8 eV ε₁ often grazes zero, so the plasmon can be many eV wide, and another zero could have counted. Its energy hasn't been tested against measurement."], "structure": {"cell": {"a": 6.549, "c": 3.539}, "sites": [["Ta", "4g", 0.169, 0.669, 0], ["Mo", "2b", 0, 0, 0.5], ["Si", "4h", 0.3698, 0.8698, 0.5]], "relaxed_in": "r²SCAN", "starting_structure": "a calculated one from the Alexandria database"}, "values": {"unscreened_plasma_energy_of_free_electrons_eV": 3.96, "least_unscreened_plasma_energy_over_polarisations_eV": 3.62, "polarisation_of_plasmon_and_onset": "across c", "lowest_plasmon_eV": 21.32, "interband_onset_eV": null, "reflectance_percent": {"450 nm": 48, "550 nm": 50, "633 nm": 53, "650 nm": 53}, "permittivity_at_633_nm": {"ε1": 0.39, "ε2": 20}, "interband_ε2": {"0.5 eV": 73, "0.75 eV": 83, "1 eV": 45, "1.25 eV": 38, "1.5 eV": 27, "2 eV": 19, "3 eV": 18, "5 eV": 9.9}, "colour_CIELAB": {"L*": 76, "a*": 1, "b*": 2, "C*": 2}, "sunlight_absorbed_by_an_opaque_piece_percent": 40, "daylight_through_a_10_nm_film_percent": 24, "width_of_hyperbolic_range_eV": 0.0, "absorption_of_a_small_sphere_in_water_um2_per_um3": {"400 to 700 nm": 13, "700 to 1350 nm": 4.7}, "mean_interband_ε2_from_800_to_2500_nm": 52}, "ground_state": {"method": "r²SCAN", "program": "dft", "energy_above_hull_meV_per_atom": 74, "magnetic_order": "none"}, "notes_on_the_results": {"notes": ["The free electrons' plasma energy is 3.96 eV (4.1 across c and 3.6 along c). The plasmon is given for light polarised across c, where the crystal conducts best. That polarisation's ε₁ first rises through zero at 0.60 eV, but with an ε₂ of 82 that is too damped to count as a plasmon. The lowest zero that is sharp, or has little loss, is the plasmon at 21.32 eV.", "For light polarised across c, the ε₂ of the transitions between bands is already over 1 at 0.3 eV, the lowest energy that is looked at, so no onset is given. A clear window, in which it stays under 1 just above the plasmon, is looked for only where the plasmon lies under 5 eV.", "At 633 nm, by axis, ε is −0.11 + 21i across c and 1.4 + 16i along c. Depending on the polarisation, it reflects 55% across c and 49% along c, a contrast of 6 points.", "The absorption of a small sphere of it in water has no strong, clear peak between 0.5 and 5 eV, but rises to 47 μm² per μm³ by 5 eV. The sphere's plasmon needs ε₁ near −3.5 and a small ε₂.", "From 5.90 eV to 6.66 eV, ε₁ is negative for one polarisation and positive for another, and that is the widest of several such stretches. But to count as hyperbolic it has to be larger in size than ε₂ in both, and no such range is 0.05 eV wide. Within that stretch it comes nearest at 6.41 eV, where ε is 1.9 + 11i across c and −1.9 + 11i along c."]}, "run_times": {"this_property": ["r²SCAN single point with independent-particle optics (10 atoms, 384 k-points, 96-point k-mesh for the optics, 127 bands, k·p interpolation between the k-points): 56 s on 4 vCPUs (AMD EPYC)."]}}